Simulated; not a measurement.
{"formula": "Rb3AuGe4", "space_group": "Pmmn", "property": "point defect", "of": {"defect": "N on Ge's site", "site": ["Ge", "4f", 0.5543, 0.25, 0.5576]}, "method": {"name": "HSE06 supercell at one k-point, with the atoms held where r²SCAN left them after a search in PBEsol, and corrected for its size", "program": "VASP 6.6.1, with our DFT code for the band gap and the permittivities, and pydefect 0.10.1 for the correction"}, "notes": ["Only the nearest neighbours are listed, so longer bonds may be left out.", "The remaining notes are on the crystal's structure and ground state.", "In an intermetallic compound, boride, carbide or silicide of a transition metal, the gap in r²SCAN can be too wide as well as too narrow."], "caution": "Some of these results are doubtful; see the notes after them.", "values": {"host_band_gap_eV": 1.32, "stable_charges": null, "transition_levels": [{"charges": "+1/-1", "above_valence_band_eV": null, "below_conduction_band_eV": null}]}, "structure": {"origin_choice": 2, "cell": {"a": 6.943, "b": 12.505, "c": 6.136}, "sites": [["Rb", "2a", 0.25, 0.25, 0.0705], ["Rb", "4e", 0.25, 0.0149, 0.6661], ["Au", "2b", 0.25, 0.75, 0.8096], ["Ge", "4e", 0.25, 0.6404, 0.1724], ["Ge", "4f", 0.5543, 0.25, 0.5576]], "relaxed_in": "r²SCAN", "starting_structure": "a measured one from the Crystallography Open Database"}, "ground_state": {"method": "r²SCAN", "program": "our DFT code", "energy_above_hull_meV_per_atom": 0, "magnetic_order": "none"}, "notes_on_the_results": {"notes": ["Charges from +1 to −1 were calculated, in a supercell of 64 atoms whose images lie 13.9 Å apart. There, at one mean-value k-point, away from Γ, VASP relaxed 14 defect structures with PBEsol, and then, with r²SCAN, the best at each charge that the defect held. A relaxation stops, often at its first step in the second functional, once it is predicted to gain under 4 meV more in the first or 8 meV in the second, and that gain is counted. One that runs out of steps may have up to 50 meV left. The size correction (after Kumagai and Oba) uses a static permittivity of 9.1 to 16.0 by axis. Of two sites it is on the one that is lowest at a charge of +1, by 0.02 eV in PBEsol. Its other charges were started only there, and on another site its levels may differ.", "VASP then ran HSE06 on two of the defect's structures and on the perfect cell, with the atoms held. Those are the states that were stable in r²SCAN or might become so, and the hybrid hasn't tested any other charge. The valence-band top is the perfect cell's highest level, moved by r²SCAN's step from its k-point to the true top, and the gap of 1.3 eV is HSE06's by our DFT code. These values leave out spin–orbit coupling, which narrows the ground state's gap by 0.09 eV.", "As the Fermi level rises through the gap, the defect's charge seems to go from +1 to −1. (+1/−1) isn't settled: at a charge of 0, the search for a trapped electron found only one that has at most a quarter of its orbital on any one atom, and whose depth this method can't give. Such a carrier can still be a small polaron that one atom shares with its neighbours. By r²SCAN or r²SCAN+rVV10, with the self-interaction taken out, most that we examined had over two thirds of their orbital on seven atoms. Whatever that state's energy, the charges +1 and −1 cross 1.22 eV above the valence-band top and 0.10 eV below the conduction-band bottom, so the donor level is at least that deep. The charge of −1 may not be stable at all, since the state at a charge of 0 may lie lower.", "Counting from the valence-band top, the study from r²SCAN's energies, in the same gap, has (+1/−1) unsettled at 1.16 eV. Not all of that study's levels are settled.", "At a charge of +1, it has 3 Ge at 1.96 to 2.11 Å, where Ge had 3 Ge at 2.54 to 2.72 Å and 1 Au at 2.63 Å (of which 1 Au is now 3.42 Å away), and lies 1.0 Å off the site, and one Ge atom has moved 0.9 Å towards the defect's site. At a charge of −1, it has 2 Ge at 1.92 to 1.99 Å, where Ge had 3 Ge at 2.54 to 2.72 Å and 1 Au at 2.63 Å (of which 1 Au is now 3.92 Å away and 1 Ge is now 3.34 Å away), and lies 1.4 Å off the site, and one Rb atom has moved 1.4 Å towards the defect's site."], "on_the_method": {"known_error": "Twenty donors' levels were 0.13 eV from measured ones on average, but the eight deeper than 0.1 eV were 0.3 off and the worst 1.2."}}, "run_times": {"this_property": ["Our DFT code, r²SCAN single point (16 atoms, 18 k-points): 15 s on 4 vCPUs (AMD EPYC).", "Our DFT code, HSE06 single point with band energies (16 atoms, 32 k-points, bands at 5 k-points): 3.3 min on 32 vCPUs (AMD EPYC).", "Our DFT code, r²SCAN single point with band energies (16 atoms, 75 k-points, bands at 4 k-points): 29 s on 4 vCPUs (AMD EPYC).", "Our DFT code, r²SCAN DFPT Γ-point phonons, permittivity and Born charges with their ground state (16 atoms, 48 k-points, 168-point k-mesh for the density and further k-points of its own for the field's response): 4.0 min on 16 vCPUs (AMD EPYC).", "pydefect, finite-size charge corrections, 35 runs: 2 to 4 s each on 4 vCPUs (AMD EPYC), summing to 94 s.", "Its runs, timed or not, include those on the perfect crystal, and the semilocal search for the defect's structures."]}}